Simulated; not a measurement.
{"material": "amorphous SiO₂/largely crystalline HfO₂ with an oxide layer of 50% Po and 50% Y, at 3.6×10¹⁴ cations/cm²", "family": "thinner and thicker dipole layers between amorphous silica and largely crystalline hafnia", "design": {"dopant": "Y", "codopant": "Po", "share": 50, "cations": 4}, "added_cations_1e14_per_cm2": {"Po": 1.81, "Y": 1.81}, "method": "Learned potentials made this structure. NEP89 quenched the two films, and PET-MAD relaxed them, and then, with every mass set to 25 u, melted the middle of the stack at 5000 K, held it at 3200 K for 4.5 ps, cooled it to 1400 K in 9 ps and then to 100 K, and relaxed it. r²SCAN at 500 eV (PAW, Γ point, dipole correction) then relaxed it for up to 12 steps, towards 0.12 eV/Å. Atoms tagged 0 stayed where the potentials put them, and those tagged 2 moved as one body. The undoped stacks' and crystalline oxides' values were calculated beforehand in the DFT code, with the same PAW files. A threshold shift is the vacuum step of a blank, which is the same stack with a layer of HfO₂, less this stack's. The blank's layer has as many cations as this one. What HSE06 adds to the blank is taken from a blank with eight. No cell was tested for whether bonds still join the silica to the hafnia.", "check_against_measurements": "At this dose the method failed its check. With La, Al and Y, mean shifts from the blank were 0.165 V off, where predicting no shift gives 0.166, though the three came out in the measured order. From the stack with no layer, which wasn't the check's zero, they were 0.05 V off. The measured values were interpolated or scaled from other doses, and the other elements and quantities are unchecked at this one. No measured shift was compared for Po. Measured with Y alone, in other stacks: −0.14 V for 0.1 nm of its oxide, and −0.22 V for 0.7 nm (Zheng et al., IEEE Transactions on Electron Devices, 2022).", "limits": "There is no silicon channel, gate metal or fixed charge, and the layer was put at the interface by hand. The potentials have no explicit long-range electrostatics. PET-MAD's energies favour large dipoles more than r²SCAN's do, so it probably exaggerates differences between layers. The slab's free faces can set its gap. The melt's height is fixed by an assumed volume for each oxide, which the added thickness mostly repeats.", "note": "This is one small glass. Its step scatters from glass to glass by 0.6 to 1.2 V, depending on the layer, so only the mean of many is a prediction. A state's shares are as the DFT code divides it among the atoms, and another division would give other shares.", "zero_of_the_shifts": "The blank only adds HfO₂ to HfO₂, which should shift nothing, yet its vacuum step lies 0.21 ± 0.05 V from that of the stack with no layer, for an unknown cause. So the zero of these shifts is unsure by about that much, and those from the blank were mostly more negative than the measured ones.", "threshold_shift_of_all_cells_V": {"mean": -0.517, "standard_error": 0.073, "cells": 127, "mean_from_the_stack_with_no_layer": -0.297}, "r2SCAN": {"vacuum_step_hafnia_less_silica_eV": -0.523, "slab_gap_eV": 2.593, "highest_filled_state_shares": {"O": 0.95, "Si": 0.0, "Hf": 0.04, "Po": 0.0, "Y": 0.0}, "lowest_empty_state_shares": {"O": 0.43, "Si": 0.04, "Hf": 0.0, "Po": 0.53, "Y": 0.0}, "threshold_shift_V": -0.874, "largest_force_left_eV_per_angstrom": 0.09, "dopants": {"Po": {"effective_coordination_number": 4.21, "oxygen_bond_angstrom": 2.117, "share_of_its_oxygens_on_Si": 0.44, "share_of_its_oxygens_on_Hf": 0.44}, "Y": {"effective_coordination_number": 4.72, "oxygen_bond_angstrom": 2.272, "share_of_its_oxygens_on_Si": 0.56, "share_of_its_oxygens_on_Hf": 0.56}}, "Si_O_Si_bridges": 40, "oxygens_on_one_Si": 16, "O_O_bonds": 0}, "structure_from_the_learned_potentials": {"cell_angstrom": [10.5, 10.5, 28.0], "elements": "O Si Si Si O O O Si O O O Si Si O Si O Si Si Si O Si O O Si O O O Si Si O O O O O Si O O Si O O Si O O O O Si O O Si O O O O Si O Si O O O Si Si O O Si O O O O O O O O O O O O O O O Hf O O O Hf O O O Hf O O Hf O Hf O O O O Hf O O O Hf O O Hf O O Hf Hf Hf O O O Hf O Hf O O O O O Hf Hf Hf Hf O O O Hf Hf O O Hf O O O Hf Hf Hf O Hf O O O Po O O O O O Y Po Y O O", "tags": "00111100000110111001000110100110001110100111110011010100111110001101111012212111111212121221211121122221122121122121221212122111122212221121222111111111111", "positions_angstrom": [[3.377, 3.662, 5.897], [4.443, 4.417, 6.881], [7.246, 6.66, 9.055], [2.69, 0.38, 13.503], [6.416, 0.932, 12.058], [3.626, 6.72, 13.16], [4.053, 10.207, 8.345], [3.452, 9.07, 7.342], [10.32, 10.194, 5.71], [0.429, 7.787, 6.994], [9.6, 4.135, 7.208], [5.531, 10.031, 12.328], [4.892, 0.321, 9.581], [0.727, 4.237, 5.253], [4.382, 1.692, 15.368], [4.139, 1.748, 9.958], [3.469, 5.589, 14.413], [1.226, 7.245, 8.342], [0.24, 4.218, 8.327], [9.858, 1.636, 16.92], [5.361, 7.169, 6.825], [0.87, 9.965, 8.165], [9.397, 2.346, 5.219], [9.588, 8.62, 10.208], [0.793, 1.359, 9.914], [4.699, 8.564, 6.438], [8.59, 1.882, 10.812], [9.644, 3.925, 5.621], [10.428, 0.563, 8.84], [3.351, 6.77, 17.238], [9.312, 10.087, 9.482], [4.219, 6.012, 6.758], [7.773, 5.666, 7.852], [6.551, 6.678, 5.833], [1.411, 2.114, 11.175], [4.371, 4.626, 10.815], [10.063, 3.836, 9.696], [0.819, 9.331, 6.665], [2.973, 1.608, 14.538], [2.749, 7.837, 8.18], [1.814, 3.294, 6.1], [8.366, 7.685, 9.608], [1.987, 0.998, 12.156], [1.599, 9.949, 14.258], [5.386, 2.812, 14.89], [9.933, 2.709, 15.594], [6.019, 4.172, 6.488], [0.948, 5.666, 8.438], [6.97, 1.678, 10.727], [6.439, 0.867, 9.406], [9.992, 1.498, 7.587], [9.693, 8.958, 11.771], [1.41, 1.772, 5.689], [3.896, 3.345, 9.868], [2.364, 9.515, 6.214], [7.235, 5.285, 6.343], [6.454, 9.001, 13.107], [2.349, 3.32, 10.553], [0.486, 7.849, 9.69], [9.428, 3.265, 11.057], [6.89, 4.608, 11.398], [4.112, 3.984, 8.405], [5.928, 7.349, 8.353], [10.37, 1.303, 6.005], [6.762, 5.811, 10.338], [0.217, 2.89, 11.962], [1.483, 3.366, 7.697], [4.1, 10.278, 13.061], [4.972, 9.734, 10.778], [6.416, 3.214, 10.628], [2.108, 5.806, 15.208], [8.346, 4.826, 5.226], [8.651, 9.889, 15.159], [3.296, 5.382, 20.963], [10.294, 0.131, 20.96], [0.038, 1.685, 14.524], [6.794, 7.909, 20.773], [6.68, 4.327, 16.923], [0.416, 3.715, 16.476], [3.402, 8.087, 18.696], [5.029, 6.698, 19.171], [0.074, 9.642, 17.542], [8.502, 4.386, 11.691], [10.295, 3.908, 22.349], [1.516, 7.177, 19.024], [8.543, 2.614, 22.72], [6.291, 4.771, 12.855], [1.545, 1.245, 21.243], [6.865, 1.412, 17.367], [5.044, 7.867, 22.728], [3.296, 3.906, 22.345], [8.479, 9.318, 19.058], [5.046, 1.244, 21.243], [1.577, 1.562, 18.817], [8.695, 4.044, 18.392], [10.326, 6.233, 17.317], [3.293, 2.655, 20.759], [8.557, 0.088, 17.5], [4.922, 1.48, 19.156], [1.549, 5.054, 22.779], [3.295, 0.128, 20.957], [8.545, 6.5, 21.26], [1.544, 2.614, 22.713], [4.87, 5.481, 15.214], [1.676, 5.467, 17.156], [8.545, 10.311, 22.777], [10.296, 5.384, 20.967], [6.85, 8.09, 18.681], [10.294, 9.164, 22.355], [5.07, 0.173, 17.583], [3.062, 4.317, 13.336], [5.045, 2.613, 22.715], [10.287, 2.659, 20.762], [8.336, 5.759, 17.087], [5.045, 5.053, 22.778], [10.095, 7.944, 18.528], [10.286, 7.911, 20.774], [8.542, 7.868, 22.735], [6.737, 9.485, 17.057], [6.794, 2.657, 20.76], [7.883, 6.017, 15.096], [8.544, 1.247, 21.245], [6.932, 2.944, 18.602], [5.047, 6.496, 21.256], [6.796, 3.906, 22.348], [8.537, 3.383, 15.155], [5.155, 9.205, 18.992], [1.502, 4.164, 18.855], [6.727, 4.304, 14.752], [3.295, 9.162, 22.352], [6.797, 5.382, 20.965], [1.546, 10.309, 22.774], [10.395, 2.904, 18.594], [5.044, 10.309, 22.774], [1.542, 7.868, 22.727], [8.547, 5.055, 22.78], [4.954, 5.439, 17.46], [3.306, 2.905, 18.644], [6.795, 9.162, 22.354], [3.333, 4.228, 17.115], [1.545, 6.497, 21.257], [6.796, 0.129, 20.96], [3.293, 7.907, 20.771], [8.414, 6.671, 19.117], [7.234, 8.33, 15.234], [3.69, 1.753, 16.917], [5.127, 3.978, 18.897], [6.441, 6.838, 17.117], [8.613, 7.883, 16.887], [3.118, 9.7, 17.54], [10.017, 10.298, 13.495], [2.788, 5.513, 11.746], [1.571, 0.431, 16.629], [8.668, 1.528, 19.139], [5.033, 0.237, 15.535]]}, "structure_after_r2SCAN": {"cell_angstrom": [10.5, 10.5, 28.0], "elements": "O Si Si Si O O O Si O O O Si Si O Si O Si Si Si O Si O O Si O O O Si Si O O O O O Si O O Si O O Si O O O O Si O O Si O O O O Si O Si O O O Si Si O O Si O O O O O O O O O O O O O O O Hf O O O Hf O O O Hf O O Hf O Hf O O O O Hf O O O Hf O O Hf O O Hf Hf Hf O O O Hf O Hf O O O O O Hf Hf Hf Hf O O O Hf Hf O O Hf O O O Hf Hf Hf O Hf O O O Po O O O O O Y Po Y O O", "tags": "00111100000110111001000110100110001110100111110011010100111110001101111012212111111212121221211121122221122121122121221212122111122212221121222111111111111", "positions_angstrom": [[3.377, 3.662, 5.897], [4.443, 4.417, 6.881], [7.246, 6.667, 9.045], [2.58, 0.384, 13.471], [6.299, 0.971, 12.069], [3.47, 6.811, 13.014], [4.053, 10.207, 8.345], [3.452, 9.07, 7.342], [10.32, 10.194, 5.71], [0.429, 7.787, 6.994], [9.6, 4.135, 7.208], [5.428, 10.052, 12.318], [4.872, 0.342, 9.58], [0.727, 4.237, 5.253], [4.167, 1.848, 15.294], [4.124, 1.772, 9.952], [3.273, 5.739, 14.326], [1.226, 7.245, 8.342], [0.24, 4.218, 8.327], [9.578, 1.834, 16.878], [5.361, 7.169, 6.825], [0.87, 9.965, 8.165], [9.397, 2.346, 5.219], [9.585, 8.614, 10.203], [0.754, 1.412, 9.883], [4.699, 8.564, 6.438], [8.532, 1.903, 10.879], [9.644, 3.925, 5.621], [10.428, 0.563, 8.84], [3.067, 6.931, 17.175], [9.317, 10.092, 9.491], [4.219, 6.012, 6.758], [7.773, 5.666, 7.852], [6.551, 6.678, 5.833], [1.367, 2.125, 11.169], [4.293, 4.686, 10.806], [10.027, 3.844, 9.686], [0.819, 9.331, 6.665], [2.824, 1.709, 14.379], [2.749, 7.837, 8.18], [1.814, 3.294, 6.1], [8.373, 7.687, 9.582], [1.872, 0.935, 12.092], [1.476, 9.997, 14.255], [5.163, 2.986, 14.849], [9.711, 2.818, 15.509], [6.019, 4.172, 6.488], [0.948, 5.666, 8.438], [6.908, 1.71, 10.76], [6.421, 0.89, 9.427], [9.992, 1.498, 7.587], [9.674, 8.933, 11.769], [1.41, 1.772, 5.689], [3.876, 3.371, 9.88], [2.364, 9.515, 6.214], [7.235, 5.285, 6.343], [6.345, 9.018, 13.084], [2.325, 3.313, 10.558], [0.484, 7.846, 9.687], [9.388, 3.288, 11.06], [6.857, 4.651, 11.388], [4.112, 3.984, 8.405], [5.928, 7.349, 8.353], [10.37, 1.303, 6.005], [6.731, 5.834, 10.316], [0.19, 2.931, 11.952], [1.483, 3.366, 7.697], [3.979, 10.259, 13.028], [4.917, 9.747, 10.762], [6.367, 3.25, 10.64], [1.889, 5.994, 15.072], [8.346, 4.826, 5.226], [8.462, 9.948, 15.041], [3.014, 5.589, 20.906], [10.013, 0.338, 20.903], [-0.124, 1.725, 14.531], [6.513, 8.117, 20.716], [6.461, 4.498, 16.877], [0.155, 3.892, 16.338], [3.124, 8.256, 18.637], [4.744, 6.888, 19.102], [-0.201, 9.838, 17.499], [8.469, 4.428, 11.674], [10.014, 4.115, 22.292], [1.246, 7.414, 18.995], [8.262, 2.822, 22.663], [6.212, 4.859, 12.812], [1.263, 1.452, 21.186], [6.592, 1.603, 17.315], [4.762, 8.074, 22.672], [3.014, 4.114, 22.289], [8.208, 9.51, 19.023], [4.765, 1.451, 21.186], [1.307, 1.755, 18.731], [8.443, 4.23, 18.363], [10.092, 6.411, 17.281], [3.012, 2.863, 20.702], [8.288, 0.276, 17.484], [4.642, 1.674, 19.08], [1.267, 5.262, 22.723], [3.013, 0.336, 20.9], [8.263, 6.707, 21.203], [1.263, 2.821, 22.657], [4.657, 5.652, 15.151], [1.416, 5.613, 17.009], [8.264, 10.518, 22.72], [10.014, 5.591, 20.91], [6.571, 8.284, 18.642], [10.012, 9.371, 22.298], [4.803, 0.343, 17.527], [2.897, 4.411, 13.29], [4.763, 2.82, 22.658], [10.006, 2.867, 20.705], [8.104, 5.942, 17.094], [4.764, 5.261, 22.722], [9.845, 8.139, 18.494], [10.004, 8.118, 20.717], [8.261, 8.075, 22.678], [6.502, 9.667, 17.008], [6.512, 2.865, 20.703], [7.675, 6.179, 15.086], [8.263, 1.454, 21.188], [6.658, 3.124, 18.554], [4.766, 6.703, 21.2], [6.515, 4.114, 22.291], [8.313, 3.434, 14.988], [4.879, 9.395, 18.934], [1.23, 4.356, 18.75], [6.547, 4.433, 14.732], [3.014, 9.37, 22.295], [6.515, 5.59, 20.908], [1.265, 10.517, 22.717], [10.131, 3.096, 18.557], [4.762, 10.516, 22.718], [1.261, 8.075, 22.67], [8.265, 5.263, 22.724], [4.692, 5.624, 17.392], [3.038, 3.089, 18.574], [6.514, 9.369, 22.298], [3.077, 4.392, 17.027], [1.264, 6.704, 21.2], [6.514, 0.336, 20.903], [3.011, 8.114, 20.715], [8.146, 6.866, 19.065], [7.033, 8.453, 15.226], [3.427, 1.923, 16.817], [4.855, 4.17, 18.821], [6.192, 7.02, 17.076], [8.378, 8.06, 16.862], [2.858, 9.869, 17.468], [9.913, 10.303, 13.485], [2.672, 5.537, 11.675], [1.308, 0.606, 16.597], [8.39, 1.716, 19.08], [4.836, 0.4, 15.473]]}, "run_times": ["melt and quench of 2 cells with the learned potential PET-MAD, 64 runs (155 atoms): 2,011 to 4,575 s each on 4 vCPUs (AMD EPYC, Intel Xeon).", "r²SCAN relaxation, 128 runs (155 atoms): 317 to 1,698 s each on 16 vCPUs (AMD EPYC, Intel Xeon).", "HSE06 single point, 4 runs (155 atoms): 602 to 861 s each on 16 vCPUs (AMD EPYC)."]}